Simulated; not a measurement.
{"formula": "GeRuS", "space_group": "Pmn2_1", "property": "infrared spectrum", "method": {"name": "r²SCAN, from the harmonic vibrations at Γ and the Born charges", "program": "dft", "known_error": "In our tests of r²SCAN on 200 measured infrared and Raman lines of 41 crystals, half of the frequencies were within 1.6% and nine in ten within 7%, soft ones worst, but no intensity was compared with a measurement."}, "notes": ["By symmetry, the optical modes are 3A2, seen in Raman spectra alone; and 5A1 + 2B1 + 5B2, seen in both Raman and infrared spectra.", "Only a few kinds of bond are examined in naming a mode's motion, so it may also stretch others.", "The lines are at their harmonic, transverse frequencies. Stability away from Γ wasn't calculated. Intensities are areas, averaged over directions and for a mole of the formula as it's written. A relative one has the largest as 100, and is null where symmetry forbids the line. Brackets give the direction of the field that is absorbed. Only the main shares of the kinetic energy are given."], "caution": "Some of these results are doubtful; see the notes after them.", "values": {"infrared_active_lines": 12, "strongest_line_cm-1": 340, "its_intensity_km_per_mol": 307, "total_intensity_km_per_mol": 1413, "highest_polar_longitudinal_frequency_cm-1": 438, "lines": [{"frequency_cm-1": 106, "symmetry": "A2", "relative_intensity": null, "raman_active": true, "kinetic_energy": "Ge 99%"}, {"frequency_cm-1": 134, "symmetry": "B1 (∥ a)", "relative_intensity": 74, "raman_active": true, "kinetic_energy": "Ge 65%, Ru 29%", "motion": "stretches Ru–Ge"}, {"frequency_cm-1": 159, "symmetry": "A1 (∥ c)", "relative_intensity": 17, "raman_active": true, "kinetic_energy": "Ge 68%, Ru 24%"}, {"frequency_cm-1": 167, "symmetry": "A2", "relative_intensity": null, "raman_active": true, "kinetic_energy": "Ru 86%"}, {"frequency_cm-1": 179, "symmetry": "B2 (∥ b)", "relative_intensity": 21, "raman_active": true, "kinetic_energy": "Ge 61%, Ru 36%"}, {"frequency_cm-1": 212, "symmetry": "A1 (∥ c)", "relative_intensity": 14, "raman_active": true, "kinetic_energy": "Ru 75%, Ge 20%", "motion": "stretches Ru–Ge"}, {"frequency_cm-1": 217, "symmetry": "B2 (∥ b)", "relative_intensity": 9, "raman_active": true, "kinetic_energy": "Ru 73%, Ge 22%", "motion": "stretches Ru–Ge"}, {"frequency_cm-1": 272, "symmetry": "A1 (∥ c)", "relative_intensity": 63, "raman_active": true, "kinetic_energy": "Ge 72%, Ru 23%", "motion": "stretches Ru–Ge"}, {"frequency_cm-1": 284, "symmetry": "B2 (∥ b)", "relative_intensity": 95, "raman_active": true, "kinetic_energy": "Ge 67%, Ru 26%", "motion": "stretches Ru–Ge"}, {"frequency_cm-1": 317, "symmetry": "A2", "relative_intensity": null, "raman_active": true, "kinetic_energy": "S 87%", "motion": "stretches Ru–S"}, {"frequency_cm-1": 328, "symmetry": "A1 (∥ c)", "relative_intensity": 16, "raman_active": true, "kinetic_energy": "S 86%"}, {"frequency_cm-1": 340, "symmetry": "B1 (∥ a)", "relative_intensity": 100, "raman_active": true, "kinetic_energy": "S 78%, Ru 22%", "motion": "stretches Ru–S"}, {"frequency_cm-1": 366, "symmetry": "B2 (∥ b)", "relative_intensity": 5, "raman_active": true, "kinetic_energy": "S 84%"}, {"frequency_cm-1": 393, "symmetry": "A1 (∥ c)", "relative_intensity": 17, "raman_active": true, "kinetic_energy": "S 82%, Ru 18%", "motion": "stretches Ru–S"}, {"frequency_cm-1": 431, "symmetry": "B2 (∥ b)", "relative_intensity": 28, "raman_active": true, "kinetic_energy": "S 85%", "motion": "stretches Ru–S"}]}, "structure": {"cell": {"a": 2.969, "b": 5.312, "c": 6.063}, "sites": [["Ge", "2a", 0, 0.0794, 0], ["Ru", "2a", 0, 0.2752, 0.3592], ["S", "2a", 0, 0.4236, 0.7373]], "relaxed_in": "r²SCAN", "starting_structure": "a calculated one from the Alexandria database"}, "ground_state": {"method": "r²SCAN", "program": "dft", "energy_above_hull_meV_per_atom": 20, "magnetic_order": "none"}, "notes_on_the_results": {"notes": ["The second strongest line, at 284 cm⁻¹, is 95% as strong as the strongest, so a small error could make them change places.", "The Born charges, as means over directions and each element's atoms, are 3.41 for Ge, −4.90 for Ru and 1.49 for S. A line's dipole needn't follow from the mean Born charges, since their principal values run from 0.82 to 2.12 for S.", "The remaining notes are on the crystal's structure and ground state.", "The crystal lies 20 meV per atom above another structure of this formula, one from Alexandria in space group Pmn2_1 too but with its atoms arranged differently.", "At its size, the gap in r²SCAN is typically 20 to 40% too narrow, by our tests, and can be under half the real one."]}, "run_times": {"this_property": ["r²SCAN DFPT Γ-point phonons, permittivity and Born charges with their ground state (6 atoms, 240 k-points, further k-points of its own for the field's response): 17 s on 16 vCPUs (AMD EPYC)."]}}